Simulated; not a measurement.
{"property": "core-level binding energies and their shifts (XPS)", "surface": "Ge(100)-(2×1), with one OH and one H on each dimer, and every OH on the same side of the row", "species": "What this step leaves on the surface.", "step": "First ligand exchange, on Ge(100)-(2×1), with one OH and one H on each dimer, and every OH on the same side of the row: ZnEt₂ binds at O–H and loses Et as C₂H₆", "equation": "O–H* + ZnEt₂ → O–ZnEt* + C₂H₆", "notation": "A star marks what is bound to the surface. Et is ethyl.", "molecules": ["ZnEt₂, diethylzinc (DEZ)", "C₂H₆, ethane"], "structure_from": "r²SCAN+rVV10 in our DFT code relaxed it, after a search with a learned potential. In that functional the step's energy is -1.47 eV, where a negative one is downhill. That doesn't show that the step occurs, and the product may have lower forms.", "series": ["Core levels after a step on several surfaces: ZnEt₂ binds at X–H and loses Et as C₂H₆, changing the surface"], "slab": "The slab was cut from the bulk crystal, with 7 atomic layers and an H-capped back. The lowest 2 layers and their H are held. The best arrangements from annealing with the learned potential PET-MAD-S were at most 0.01 eV lower in DFT. Here its cell has 56 Ge, 4 O, 28 H, Zn and 2 C in all, on 1.28 nm², which makes 0.78 of the added species per nm².", "definition": "A binding energy is the energy that takes one electron out of that atom's core shell, with the other electrons relaxed and the nuclei held, as in the main line of an X-ray photoelectron spectrum (XPS). It counts from the clean face's vacuum level, with the substrate's own lines held where they are on the clean face, as spectra are aligned in practice. A measured spectrum counts from the sample's Fermi level, and so lies several eV lower, so it's the distances between the lines here, the substrate's included, that compare with one. A shift is this line less the other, so that a positive one is a higher binding energy. Its initial-state part is the change in the depth of the shell's Kohn–Sham level without a hole, and its final-state part is the rest, which is negative where the hole is better screened. Satellites, multiplets and vibrations are left out.", "method": "Plane-wave PAW DFT in VASP 6.6.1, in r²SCAN, HSE06 and PBEsol, all on that one structure, with a cutoff of 450 eV, real-space projectors, Gaussian smearing of 0.05 eV, a shifted 2×2 mesh, and the Coulomb kernel cut off across the vacuum. The PAW files are Ge_d, O, H, Zn and C. Each energy is the difference of two self-consistent total energies, with and without the hole (ΔSCF). The hole is spherical and has no spin, and the rest of the core is frozen. The runs have no spin. The electron leaves the slab. Our own classical correction turns the thin slab, with a hole in every cell, into a thick solid with one hole. It treats the hole as a charge in a layered dielectric (after Komsa and Pasquarello, Phys. Rev. Lett. 110, 095505, 2013), whose permittivity is the slab's own answer to a field in r²SCAN. With a hole the bands' fillings are held, with few or no empty bands, so VASP's warnings of too few bands and of their order are expected. The energy is minimised until a step gains under 3 meV, or for at most 16 steps (twice, if those still gain over 30), in PBEsol from the ground state's orbitals, and then in each other functional from the last one's. That aims at the state which grows out of the ground state, though where the hole pulls an empty level down, electrons can drift into it. Ge's 3d shell is in the valence, so a hole in its 3p shell stands in for one in 3d. HSE06 took one point of that mesh, plus r²SCAN's change from there to the whole mesh. Charges are Bader's, from critic2, and count the hole's own. They're only a rough guide to a shift, since a hole makes its atom's basin swell, and the border between two atoms of one element moves easily. So a species' gain of Bader electrons overstates what the hole draws from the slab, most of all where its atom is bonded to the surface. A bond here is a distance within about 0.4 Å of the sum of two covalent radii.", "scale": "The calculation gives only differences, so each functional is made to match one measured line of each element, which no shift depends on: Zn 2p3/2 at 1021.8 eV from the Fermi level in zinc (as given by the X-Ray Data Booklet), with HSE06 made to match r²SCAN on ZnMe2 gas instead; C 1s at 290.84 eV in CH4 gas (as given by Wang and Chong, 2025); O 1s at 539.9 eV in H2O gas (as given by Ozaki et al., 2016); Ge 3d5/2 at 36.85 eV in GeH4 gas (our estimate from the unresolved doublet's 36.9 eV in Perry and Jolly, 1973, on a later calibration). ", "known_errors": "Our lab check was on bare and ended faces of Si, Ge, diamond and SiC, small organic molecules on Si and Ge, and bare III–V faces. r²SCAN missed 31 measured shifts between two lines of one element in one sample by 0.12 eV on average, or 25% of their mean size (HSE06 by 0.12 eV and PBEsol by 0.14 eV), and by 0.6 at most, and had the right sign in 24 of the 25 of 0.2 eV or more. It missed 6 distances between lines of unlike elements by 0.17 eV on average, or 0.06% (HSE06 by 0.16 eV and PBEsol by 0.24 eV), and by 0.3 at most. In a change of those from one species or surface to another it missed by 0.23 eV, or 25% of the changes' mean size. That met our own marks. It had no case like this one, with such a species on this sort of substrate, so these values' errors may be larger. The scale of Zn is set in a metallic crystal, and carries over to other materials less well. On such scales r²SCAN's binding energies of gases were off from measurements by -0.1 to +0.1 eV for Sn, -1.2 to -0.3 eV for Ti, -1.1 to -0.3 eV for Cr, +0.3 to +0.4 eV for Fe and +0.2 to +0.9 eV for Co (at most 0.3%), and no other element was tested. A distance between such a line and another element's has that error too, and shifts between like compounds should be surer. On the molecules by which we chose the PAW files, r²SCAN's shifts differed on average from those of all-electron PySCF, whose whole core relaxes, by 0.14 eV for Zn (6%; 3 molecules; 0.29 eV in the final-state part alone), 0.05 eV for C (1%; 10 molecules; 0.03 eV in the final-state part alone), 0.03 eV for O (2%; 8 molecules; 0.05 eV in the final-state part alone) and 0.04 eV for Ge (1%; 5 molecules; 0.10 eV in the final-state part alone). In tests on a few insulators and semiconductors, a line moved by 0.03 eV on average and 0.16 at most with the holes twice as far apart, at the same coverage (21 holes, in PBEsol); by 0.03 eV on average and 0.10 at most with a thicker slab (9 holes, in PBEsol); by 0.01 eV on average and 0.08 at most with a finer k-mesh (15 holes, in PBEsol); by 0.03 eV on average and 0.13 at most with a cutoff of 600 eV and exact projectors (9 holes, in r²SCAN). No shift of a surface species from a free molecule was checked against measurements, and such a one also has the error of the face's vacuum level. The lines are for this coverage, and include the field of the species in the other cells. In three PBEsol tests outside metals, a quarter of the coverage moved a line by 0.14 to 0.37 eV, or 14 to 27% of the species' change to the vacuum level. A line also depends on its structure: bonds 0.02 Å shorter moved one molecule's Hf 4f by 0.22 eV.", "substrate": {"about": "Its own lines are of a hole on one atom near the clean slab's middle, which is only 6 Å under its outermost atoms, moved by their initial-state shifts to the mean of that element's atoms there.", "binding_energy_eV": {"Ge 3d5/2": {"r²SCAN": 33.84, "HSE06": 33.95, "PBEsol": 33.87}}, "standard_deviation_of_those_atoms'_levels_in_r²SCAN_eV": {"Ge": 0.11}, "electronic_permittivity_in_the_slab's_middle_in_r²SCAN": 14.4, "change_of_the_vacuum_level_from_the_clean_face's_in_r²SCAN_eV": -0.07}, "lines": [{"line": "Zn 2p3/2", "atom": "Zn1", "which_is": "Zn in C2H5Zn, bonded to C, and to 2 O of the surface", "atoms_like_it_with_itself": 1, "bond_lengths_ang": {"C": [1.93], "surface O": [1.82, 2.24]}, "height_over_the_clean_face's_outermost_heavy_atom_ang": 0.7, "binding_energy_eV": {"r²SCAN": 1026.63, "HSE06": 1026.66, "PBEsol": 1026.55}, "shifts": [{"from": "free ZnEt2's Zn bonded to 2 C", "eV": {"r²SCAN": -1.79, "HSE06": -1.75, "PBEsol": -1.82}, "initial-state_part_in_r²SCAN_eV": -0.4, "final-state_part_in_r²SCAN_eV": -1.39}], "in_r²SCAN": {"bader_charge_without_and_with_the_hole_e": [1.01, 1.57], "species'_gain_of_bader_electrons_with_the_hole": 0.24, "correction_for_the_hole's_images_already_included_eV": 2.75}}, {"line": "C 1s", "atom": "C2", "which_is": "C in C2H5Zn, bonded to 2 H, C and Zn", "atoms_like_it_with_itself": 1, "bond_lengths_ang": {"H": [1.09, 1.1], "C": [1.53], "Zn": [1.93]}, "height_over_the_clean_face's_outermost_heavy_atom_ang": 1.8, "binding_energy_eV": {"r²SCAN": 288.42, "HSE06": 288.41, "PBEsol": 288.58}, "shifts": [{"from": "free ZnEt2's C bonded to 2 H, C and Zn", "eV": {"r²SCAN": -1.03, "HSE06": -1.05, "PBEsol": -1.04}, "initial-state_part_in_r²SCAN_eV": 0.33, "final-state_part_in_r²SCAN_eV": -1.36}], "in_r²SCAN": {"bader_charge_without_and_with_the_hole_e": [-0.26, -1.14], "species'_gain_of_bader_electrons_with_the_hole": 0.18, "correction_for_the_hole's_images_already_included_eV": 2.97}}, {"line": "C 1s", "atom": "C3", "which_is": "C in C2H5Zn, bonded to 3 H and C", "atoms_like_it_with_itself": 1, "bond_lengths_ang": {"H": [1.09, 1.09, 1.09], "C": [1.53]}, "height_over_the_clean_face's_outermost_heavy_atom_ang": 2.1, "binding_energy_eV": {"r²SCAN": 289.4, "HSE06": 289.4, "PBEsol": 289.43}, "shifts": [{"from": "free ZnEt2's C bonded to 3 H and C", "eV": {"r²SCAN": -0.97, "HSE06": -0.97, "PBEsol": -0.98}, "initial-state_part_in_r²SCAN_eV": 0.3, "final-state_part_in_r²SCAN_eV": -1.27}], "in_r²SCAN": {"bader_charge_without_and_with_the_hole_e": [0.04, -1.11], "species'_gain_of_bader_electrons_with_the_hole": 0.11, "correction_for_the_hole's_images_already_included_eV": 3.07}}, {"line": "O 1s", "atom": "O4", "which_is": "surface O bonded to H and Ge, and to Zn of the species", "atoms_like_it_with_itself": 1, "bond_lengths_ang": {"H": [0.96], "Ge": [1.84], "species Zn": [2.24]}, "height_over_the_clean_face's_outermost_heavy_atom_ang": -0.1, "binding_energy_eV": {"r²SCAN": 536.59, "HSE06": 536.57, "PBEsol": 536.56}, "in_r²SCAN": {"bader_charge_without_and_with_the_hole_e": [-1.26, -0.8], "correction_for_the_hole's_images_already_included_eV": 2.52}}, {"line": "O 1s", "atom": "O5", "which_is": "surface O bonded to Ge, and to Zn of the species", "atoms_like_it_with_itself": 1, "bond_lengths_ang": {"Ge": [1.75], "species Zn": [1.82]}, "height_over_the_clean_face's_outermost_heavy_atom_ang": 0.0, "binding_energy_eV": {"r²SCAN": 534.28, "HSE06": 534.21, "PBEsol": 534.43}, "in_r²SCAN": {"bader_charge_without_and_with_the_hole_e": [-1.22, -0.75], "correction_for_the_hole's_images_already_included_eV": 2.52}}], "agreement_of_the_functionals": {"shifts_whose_sign_they_agree_on": 3, "shifts_whose_sign_they_disagree_on": 0, "their_mean_span": "0.03 eV, or 3% of the shifts' mean size"}, "clean_face's_top_atoms'_binding_energies_in_r²SCAN_eV": ["O bonded to H and Ge, 0.0 Å deep: 536.06"], "structure": {"about": "In Å, with z along the outward normal. The atoms with lines are numbered, and the rest of the species and the slab's nearest atoms follow.", "cell_ang": [[11.313, 0.0, 0.0], [0.0, 11.313, 0.0], [0.0, 0.0, 24.0]], "atoms": ["Zn1 0.00 0.00 0.00", "C2 -1.52 0.42 1.11", "C3 -2.51 -0.73 1.34", "O4 -0.62 -2.00 -0.79", "O5 1.66 0.30 -0.69", "H -2.03 -1.59 1.82", "H -3.34 -0.43 1.99", "H -2.95 -1.07 0.40", "H -2.04 1.27 0.66", "H -1.14 0.79 2.07", "H -1.32 -2.39 -0.27", "Ge 2.26 0.00 -2.30", "Ge -0.42 -2.75 -2.46", "H -4.01 0.76 -0.90", "H -1.19 3.56 -0.90", "Ge 0.50 -0.90 -3.74", "Ge 1.30 -4.56 -2.37", "Ge 4.09 -1.73 -2.33"]}, "run_times": ["the ground state of a slab in VASP, in PBEsol and then r²SCAN, with its answer to a field (91 atoms): 1,326 s on 16 vCPUs (AMD EPYC).", "the ground state of a slab in VASP, in PBEsol and then r²SCAN and then HSE06 (91 atoms): 2,609 s on 16 vCPUs (Intel Xeon).", "a core hole of a slab in VASP, in PBEsol and then r²SCAN, 5 runs (91 atoms): 452 to 878 s each on 16 vCPUs (AMD EPYC, Intel Xeon).", "a core hole of a slab in VASP, in PBEsol and then r²SCAN and then HSE06, 5 runs (91 atoms): 1,263 to 2,049 s each on 16 vCPUs (AMD EPYC)."]}